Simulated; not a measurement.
{"formula": "V2WMo2", "space_group": "C2/m", "property": "orbital make-up of the electronic states", "method": {"name": "r²SCAN, with Löwdin's projections of the states", "program": "our DFT code", "known_error": "In our tests on 61 crystals, our DFT code and VASP agreed within 0.05 eV on a centre and 1 point on a share nine times in ten, but another choice of orbitals often changes a share by 10 to 60% of itself, and typically moves a centre by 0.1 eV, or by 0.3 for an early metal's d and 0.7 for a metal's p."}, "notes": ["Our DFT code projects the states on free atoms' orbitals, made orthogonal by Löwdin's method, and our own script averages over energy, so counts and shares are approximate.", "A shell's centre is the mean energy of the middle 80% of its filled states, over all its element's atoms, and its marks are the means around their 10% and 90% points. Its count includes its share of the bonds, so a formally empty shell has one too.", "Energies are from the Fermi level, and states are counted down to −17 eV. A shell may have gaps between its marks, so its centre is a mean and needn't be a level. Weight in a distant band can pull a mark far out, and the centre too.", "Densities of states are of both spins, and are converged to about 5%, except beside narrow peaks and in dips. Those at the Fermi level are averaged over about 0.1 eV, so beside a steep edge they take in its tail.", "The rest of the states lies in shells that aren't named, such as most elements' outer s, or in no orbital, as between the atoms. Most metals' empty p shells aren't projected on, so their neighbours' counts and shares take in part of that weight.", "These states are calculated without spin–orbit coupling, which would split W 5d."], "values": {"filled_shells": {"V 3d": {"electrons_per_atom": 3.9, "centre_eV": -1.66, "lower_mark_eV": -3.7, "upper_mark_eV": -0.4}, "W 5d": {"electrons_per_atom": 5.0, "centre_eV": -2.57, "lower_mark_eV": -4.3, "upper_mark_eV": -0.8}, "Mo 4d": {"electrons_per_atom": 5.3, "centre_eV": -2.4, "lower_mark_eV": -4.2, "upper_mark_eV": -0.8}}, "states_at_the_fermi_level_per_eV_per_atom": 0.53, "mean_states_per_eV_per_atom_in_ranges_from_the_fermi_level": {"−1.5 to 0 eV": 1.22, "−0.3 to 0 eV": 0.64, "0 to 0.3 eV": 0.5, "0 to 1.5 eV": 0.65}, "shares_at_the_fermi_level_percent": {"V 3d": 49, "Mo 4d": 21, "W 5d": 12, "the rest": 19}, "states_at_the_fermi_level_per_eV_per_atom_of_its_element": {"V 3d": 0.65, "W 5d": 0.31, "Mo 4d": 0.28}}, "structure": {"cell": {"a": 9.337, "b": 4.338, "c": 7.533, "beta": 105.72}, "sites": [["V", "4i", 0.0536, 0, 0.3524], ["V", "4i", 0.249, 0, 0.7464], ["W", "4i", 0.4484, 0, 0.1515], ["Mo", "4i", 0.1492, 0, 0.0508], ["Mo", "4i", 0.3507, 0, 0.4516]], "relaxed_in": "r²SCAN", "starting_structure": "a calculated one from the Alexandria database"}, "ground_state": {"method": "r²SCAN", "program": "our DFT code", "energy_above_hull_meV_per_atom": 3, "magnetic_order": "none"}, "notes_on_the_results": {"notes": ["Within 1.5 eV of the Fermi level the density of states, per eV and atom and averaged over about 0.1 eV, is highest (1.74) at −1.00 eV. It stays above half of that from −2.73 to −0.28 eV, which reaches beyond those 1.5 eV. Within 1.5 eV of the Fermi level it is lowest (0.47) at +0.30 eV."]}, "run_times": {"this_property": ["Our DFT code, r²SCAN single point with density of states (10 atoms, 405 k-points, 2,601-point k-mesh for the density of states): 52 s on 16 vCPUs (AMD EPYC)."]}}